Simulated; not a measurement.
{"formula": "SnS", "space_group": "P4/nmm", "property": "spin–orbit splittings at the band edges", "method": {"name": "r²SCAN with spin–orbit coupling", "program": "dft", "known_error": "In our tests on 11 semiconductors with no atom heavier than tellurium, r²SCAN's split-off energies were typically 5% under the measured ones (in Carrier and Wei, arXiv:cond-mat/0403409), while its gaps are usually too narrow, and its spin splittings have had only one test against measurement (Sakano et al., arXiv:1205.3005)."}, "notes": ["The bands, and so the gap, were made self-consistent with spin–orbit coupling, with no atom moved.", "The crystal has an inversion, which with time reversal keeps every level twofold, so no band's spins are split.", "Coordinates of k are in the reciprocal axes of the conventional cell."], "caution": "The crystal's structure or ground state is in some doubt; see the notes after the results.", "values": {"r²SCAN_gap_without_the_coupling_eV": 0.78, "r²SCAN_gap_with_the_coupling_eV": 0.78, "valence_top_at": "near k = (0, 0, 0.38)", "conduction_bottom_at": "Z", "valence_spin_splitting_meV": 0, "valence_spin_splitting_coefficient_α_eV_Å": 0, "conduction_spin_splitting_meV": 0, "conduction_spin_splitting_coefficient_α_eV_Å": 0}, "measured": ["Measured on SnS (phase not stated): band gap 1.1 eV (indirect, bulk).", "Measured on SnS (alpha-SnS, orthorhombic Pnma): band gap 1.05 eV.", "Measured on SnS (orthorhombic, Pnma): band gap 1.1 eV (approximate)."], "structure": {"origin_choice": 2, "cell": {"a": 4.032, "c": 6.29}, "sites": [["Sn", "2c", 0.25, 0.25, 0.24], ["S", "2c", 0.25, 0.25, 0.8325]], "relaxed_in": "r²SCAN+rVV10", "starting_structure": "a calculated one from the Alexandria database"}, "ground_state": {"method": "r²SCAN+rVV10", "program": "dft", "energy_above_hull_meV_per_atom": 62, "magnetic_order": "none"}, "notes_on_the_results": {"notes": ["Without the coupling, neither edge is a threefold level that lies clear of the other bands, so no split-off energy is given.", "The remaining notes are on the crystal's structure and ground state.", "The crystal lies 62 meV per atom above another structure of this formula, a measured one (COD 8104281) in space group Pnma.", "At its size, the gap in r²SCAN+rVV10 is typically 20 to 40% too narrow, by our tests, and can be under half the real one."]}, "run_times": {"this_property": ["r²SCAN single point, 2 runs (4 atoms): 3 s (96 k-points) and 5 s (384 k-points) on 4 vCPUs (AMD EPYC).", "r²SCAN single point with band energies, 4 runs (4 atoms, 216 k-points): from 4 s (bands at 17 k-points) to 8 s (bands at 146 k-points) on 4 vCPUs (AMD EPYC), summing to 21 s.", "r²SCAN+SOC single point with band energies (4 atoms, 150 k-points, with a search for the band edges over many further k-points): 5 s on 16 vCPUs (AMD EPYC).", "Together these used 3.3 vCPU-minutes."]}}